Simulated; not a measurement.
{"formula": "Ra2VCl6", "space_group": "P2_1/c", "property": "effective masses", "method": {"name": "r²SCAN+U+rVV10 without spin–orbit coupling or phonons, as the bare bands' conductivity masses, averaged over each edge's carriers at 300 K", "program": "The DFT code and BoltzTraP2 26.3.1"}, "notes": ["A carrier's mass is the harmonic mean over directions.", "The distance to the next band is the least at one k-point, among the states within 0.1 eV of the edge.", "The moments are held in their order, which a real crystal may have lost at 300 K. Another order, even of nearly the same energy, can halve or double a heavy mass.", "Values are capped at 50 mₑ. A heavier mass is only rough, and the interpolation's noise can make it far too light.", "These masses can depend strongly on the U, and with the same U two codes differed by a quarter in one of our tests. Real carriers in such a crystal may hop as small polarons, which are left out.", "Coordinates of k are in the reciprocal axes of the conventional cell.", "The remaining notes are on the crystal's structure and ground state.", "Nearly all the compounds of Ra from which the hull is built are copies of like elements' compounds, so a missing competing phase is likelier than usual.", "In our tests on five chlorides and bromides, the gap in r²SCAN with a U was up to 1.5 eV too narrow.", "r²SCAN+U+rVV10 can choose the wrong magnetic order, or give one to a crystal that really has none."], "caution": "Some of these results are doubtful; see the notes after them.", "structure": {"cell": {"a": 6.976, "b": 6.915, "c": 12.043, "beta": 125.27}, "sites": [["Ra", "4e", 0.2541, 0.0221, 0.7509], ["V", "2a", 0, 0, 0], ["Cl", "4e", 0.2103, -0.0036, 0.2484], ["Cl", "4e", 0.2457, 0.7301, 0.0184], ["Cl", "4e", 0.2892, 0.2278, 0.0205]], "relaxed_in": "r²SCAN+U+rVV10 (U = 1 eV on V)", "starting_structure": "a guess, made by putting other elements into another crystal's structure, with its cell estimated from like compounds, by learned potentials and a fit to DFT's volumes"}, "values": {"electron_mass_mₑ": 0.62, "electron_masses_by_direction_mₑ": {"at 10° from [10−1]": 0.64, "across that direction": 0.62}, "electron_density_of_states_mass_mₑ": 0.85, "effective_density_of_conduction_states_at_300_K_per_cm3": 2e+19, "conduction_bottom_at": "Γ", "distance_to_the_next_conduction_band_of_its_spin_eV": 0.0, "hole_mass_mₑ": 5.4, "hole_masses_by_direction_mₑ": {"along b": 3.5, "along a": 3.7, "normal to the ab plane": "over 50"}, "hole_density_of_states_mass_mₑ": 5.7, "effective_density_of_valence_states_at_300_K_per_cm3": 3.4e+20, "valence_top_at": "zone-boundary point k = (0.5, 0.5, 0)", "distance_to_the_next_valence_band_of_its_spin_eV": 0.03}, "ground_state": {"method": "r²SCAN+U+rVV10", "program": "dft", "energy_above_hull_meV_per_atom": 0, "magnetic_order": "antiferromagnetic"}, "notes_on_the_results": {"notes": ["Holes, whose edge lies at the zone-boundary point k = (0.5, 0.5, 0): 3.48 mₑ along b, 3.69 along a and 1500 normal to the ab plane, with a harmonic mean of 5.37. Their density-of-states mass, with all bands and valleys, is 5.69 mₑ. At the edge's own wavevector, the next band of its spin lies 0.14 eV lower. Among the states within 0.1 eV of the edge, that vertical distance falls to about 0.03 eV.", "The remaining notes are on the crystal's structure and ground state.", "The crystal's relaxation moved far from the starting structure."], "on_the_method": {"known_error": "We have no test on magnets or on bands as narrow as its holes', whose masses depend strongly on the functional and the U, and whose real carriers often hop as small polarons."}}, "run_times": {"this_property": ["r²SCAN+U+rVV10 single point with band energies, 6 runs (18 atoms, 90 k-points, spin-polarised): from 87 s (bands at 1 k-point) to 8.2 min (bands at 256 k-points) on 16 vCPUs (Intel Xeon), summing to 22 min.", "BoltzTraP2, band interpolation and Boltzmann transport (18 atoms, 14 bands, 575 irreducible k-points): 8 s on 4 vCPUs (Intel Xeon).", "Together these used 5.8 vCPU-hours."]}}